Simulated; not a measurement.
{"step": "NH3* + O* → NH2* + OH*", "face": "tetragonal MoSi₂(112)", "about": "Part of a network of reactions for the thermal atomic layer deposition of MoSi2 on itself. The slab was cut from the crystal at rev-vdW-DF2's lattice (a = 3.215, c = 7.867 Å), and is 8.3 Å thick, with its lowest 57% of atoms held and Si outermost. In rev-vdW-DF2 it had the lowest surface energy of 19 endings of 9 low-index faces that aren't polar, each in its smallest cell, at chemical potentials midway between those of the film's equilibria with its two neighbouring solids. In rev-vdW-DF2's tests of this slab with Cl, CO and an adatom, a finer k-mesh than the energies' moved an energy of adsorption by up to 0.02 eV (1.8%), a wider cell (where the site was the same) by 0.03 eV (2.3%), and more held layers by 0.09 eV (7.4%), where the percentages are of those energies' mean size. Its outer atoms shift off their symmetric places, in patterns that lie within 0.02 eV a cell of one another. The film is taken to be this form of the crystal, though it may grow in another, or be amorphous.", "method": "Plane-wave PAW DFT in our DFT code. rev-vdW-DF2 made the structures and vibrations, from starts that learned potentials proposed, and r²SCAN+rVV10, optB88-vdW and RPBE are single points on those structures. optB88-vdW is close kin to rev-vdW-DF2, so their agreement shows little, and RPBE has no dispersion, so it binds large fragments too weakly. A star marks what is adsorbed. Each fragment is alone in its cell on a clean face, where a film that grows is crowded and rough. Energies are electronic, with no zero-point energy unless they say so. The slab is Mo24Si60, with its lowest 48 atoms held, in a cell of 1.24 nm² by 25 Å, with a dipole correction. Its k-mesh is 2×2 shifted for structures and 3×3 for energies, which are extrapolated from a Gaussian smearing of 0.2 eV. Each energy had a search for lower electronic states. rev-vdW-DF2's also tested for a magnet, and the other methods have spin only where it found one. Wavenumbers are with the slab held still, so by the reduced mass the stretch of a bond to one of its atoms is too low, by up to about half where that atom is much the lighter. Reactants and products are each at their lowest found, and apart, from runs that aren't among those timed here. Atoms count as bonded within 1.22 times the sum of their covalent radii plus 0.1 Å, and hollows of different stacking aren't told apart.", "search": "The learned potential PET-MAD began 18 scans and 40 guesses with the bonds half made, and refined the lowest, which it also tried at 24 other places. Another learned potential climbed from 32 copies of the lowest tops. DFT tried 2 of the lowest paths, and a lower one may exist. Moves between sites and conformers are taken to be faster than the step. One calculator jumped between all these structures, which is the likely cause of any warning on its trajectory's energy.", "known_errors": ["Against 15 barriers of small molecules on Ru, Rh, Ir and NiAl, derived from measurements (three are those of functionals that match molecular beams, one of them RPBE), the mean absolute error was 0.41 eV (46% of the mean size) in rev-vdW-DF2, 0.50 (55%) in r²SCAN+rVV10, 0.35 (39%) in optB88-vdW and 0.16 (18%) in RPBE. On average rev-vdW-DF2 put the 7 from the gas 0.56 eV (77%) too low, the 5 splittings on the surface 0.29 eV (31%) too low and the 3 recombinations 0.28 eV (22%) too high. In rev-vdW-DF2, 29 differences between them of over 0.2 eV (0.87 on average) were 58% off, and 86% had the right sign. So rev-vdW-DF2 missed our pass mark (0.2 eV and 25%, with differences under 50% off and 85% right in sign). RPBE met it. Trends between faces are barely tested. No measured case had a halogen, a precursor or a large ligand, or was on Mo or a silicide.", "A random 162 steps were searched again on PET-MAD alone, about three times as hard and from another seed. In rev-vdW-DF2 its top was over 0.1 eV lower (about 14% of a typical barrier) in 24, and that much higher in 11. Only 10 of the lower ones were converged saddles that lead to the products, and those were at most 0.5 eV lower.", "As a test of the program alone, VASP made r²SCAN+rVV10 single points on the same structures for 1099 steps of smaller fragments without spin. Its barriers differed from our DFT code's by a mean 0.004 eV (0.6% of their mean size), and by at most 0.03."], "outcome": "The top is a saddle that was converged on DFT's forces, with a negative curvature along its mode. DFT relaxations from its two sides gave the structures before and after it. Those could stop at 0.05 eV/Å, so either may be a shelf and no true minimum.", "top_above_the_reactants_eV": {"rev-vdW-DF2": 0.2, "r²SCAN+rVV10": 0.2, "optB88-vdW": 0.23, "RPBE": 0.27, "range": "0.07 eV, 31% of their mean size (0.03 eV without RPBE)"}, "reaction_energy_eV": {"rev-vdW-DF2": -0.51, "r²SCAN+rVV10": -0.59, "optB88-vdW": -0.52, "RPBE": -0.74, "range": "0.23 eV, 39% of their mean size (0.08 eV without RPBE)", "signs": "agree"}, "rates": {"about": "By transition-state theory, at kT/h over the highest in free energy of the top and the two sides, with no tunnelling, diffusion or count of equivalent paths. Where two fragments meet, a constant is per site, and is to be multiplied by both coverages. The adsorbate's atoms vibrate harmonically on a rigid slab, with imaginary modes and those under 50 cm⁻¹ raised to that, which understates the entropy of what is loosely bound.", "°C": [200, 300, 400], "forward": {"rev-vdW-DF2_zero_point_change_to_the_top_eV": -0.12, "rev-vdW-DF2_prefactor_over_the_top_at_300_°C_per_s": "8.0e+11", "log10_rate_constant_per_s": {"rev-vdW-DF2": [11.0, 11.2, 11.3], "r²SCAN+rVV10": [11.0, 11.2, 11.3], "optB88-vdW": [10.8, 11.0, 11.1], "RPBE": [10.3, 10.5, 10.7], "range": [0.7, 0.7, 0.6], "range_without_RPBE": [0.2, 0.2, 0.2]}}, "backward": {"rev-vdW-DF2_zero_point_change_to_the_top_eV": -0.04, "rev-vdW-DF2_prefactor_over_the_top_at_300_°C_per_s": "2.5e+11", "log10_rate_constant_per_s": {"rev-vdW-DF2": [4.3, 5.5, 6.3], "r²SCAN+rVV10": [3.4, 4.7, 5.6], "optB88-vdW": [3.9, 5.2, 6.0], "RPBE": [1.1, 2.8, 4.0], "range": [3.2, 2.7, 2.3], "range_without_RPBE": [0.9, 0.8, 0.7]}}}, "in_rev-vdW-DF2": {"apart": {"NH3*": "N to 1 Si", "O*": "O to 1 Mo and 2 Si", "NH2*": "N to 1 Si", "OH*": "O to 1 Si"}, "along_the_path": {"before": {"eV_against_the_top_on_the_structures_mesh": -0.4, "parting_N1–H2_Å": 1.05, "forming_H2–O5_Å": 1.88, "bonded": "N to 1 Si; O to 2 Si"}, "top": {"eV_against_the_top_on_the_structures_mesh": 0.0, "parting_N1–H2_Å": 1.48, "forming_H2–O5_Å": 1.12, "bonded": "N to 1 Si; O to 2 Si"}, "after": {"eV_against_the_top_on_the_structures_mesh": -0.02, "parting_N1–H2_Å": 1.8, "forming_H2–O5_Å": 1.03, "bonded": "N to 1 Si; O to 2 Si"}}, "at_the_top": {"bonds_to_the_slab_Å": {"N1–Si(s)": [1.82], "O5–Si(s)": [1.78, 1.88]}, "own_bonds_Å": {"N1–H3": 1.03, "N1–H4": 1.02, "H2–O5": 1.12}, "bader_charge_e": -1.62, "bader_charges_e": {"N1": -1.41, "H2": 0.57, "H3": 0.37, "H4": 0.37, "O5": -1.53}, "work_function_eV": {"clean": 4.58, "with_it": 3.98}, "largest_move_of_a_slab_atom_Å": 0.53, "wavenumbers_cm-1": "347i 145 208 276 468 503 551 743 812 924 1222 1502 1632 3344 3440", "structure_Å": "N1 0.00 0.00 1.76; H2 0.95 -1.08 1.40; H3 -0.71 -0.42 2.37; H4 0.47 0.77 2.26; O5 1.29 -2.04 0.93; Si(s) -0.53 0.45 0.08; Si(s) 0.17 -2.49 -0.38; Si(s) 2.74 -2.83 0.04"}}, "doubts": ["Some of these results are doubtful; see the notes after them."], "notes_on_the_results": {"doubts": ["The top moves distant atoms of the slab by up to 0.52 Å, so its energy may include a change of the face itself.", "The minimum just before the top, with the reactants side by side, lies 0.15 eV below them apart, so the barrier from there is that much higher."]}, "run_times": ["a search for a fragment's poses with the learned potential PET-MAD (88 atoms): 139 s on 16 vCPUs (AMD EPYC).", "a search for a step's saddles with the learned potential PET-MAD (89 atoms): 873 s on 16 vCPUs (AMD EPYC).", "rev-vdW-DF2 search for a saddle and its ends in our DFT code, with the learned potential PET-MAD choosing the steps (89 atoms): 522 s on 16 vCPUs (AMD EPYC).", "rev-vdW-DF2 relaxation of a slab in our DFT code (84 atoms): 23 s on 16 vCPUs (AMD EPYC).", "rev-vdW-DF2 single point on a slab in our DFT code, with a search for lower electronic states, 3 runs (84 to 89 atoms): 16 to 312 s each on 16 vCPUs (AMD EPYC, Intel Xeon).", "r²SCAN+rVV10 single point on a slab in our DFT code, with a search for lower electronic states, 2 runs (84 to 89 atoms): 92 to 172 s each on 16 vCPUs (AMD EPYC).", "optB88-vdW single point on a slab in our DFT code, with a search for lower electronic states, 2 runs (84 to 89 atoms): 29 to 63 s each on 16 vCPUs (AMD EPYC).", "RPBE single point on a slab in our DFT code, with a search for lower electronic states, 2 runs (84 to 89 atoms): 41 to 44 s each on 16 vCPUs (AMD EPYC).", "searches for saddles and their ends with a learned potential, and not DFT (89 atoms): 22 s on one shared H100.", "rev-vdW-DF2 force constants of an adsorbate by finite differences in our DFT code (89 atoms): 444 s on 16 vCPUs (AMD EPYC)."]}